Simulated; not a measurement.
{"formula": "Ca4IrO6", "space_group": "R-3c", "property": "core-level shift in X-ray photoemission", "of": {"line": "Ca 2p", "reference": "calcium, in space group 225"}, "method": {"name": "r²SCAN without spin–orbit coupling, with a core electron lifted to the Fermi level on one atom in a supercell of 44 atoms, and the valence electrons relaxed (ΔSCF). Our own script subtracts the reference crystal's result", "program": "VASP 6.6.1", "known_error": "Our only tests on magnets were ten lines of Fe, Co, Ni, NiO, Co₃Sn₂S₂, CuBi₂O₄ and VN (to which r²SCAN gives moments), of which divalent Cu's lay 1.5 eV below the measured one, and the others from 0.7 below to 0.4 above, while in ionic oxides without moments most lines were about 1 eV too high."}, "notes": ["The sites of Ca are numbered as the structure lists them, and a value without a site is the mean over its atoms.", "A positive shift is a higher binding energy than the reference's. The initial-state part is from the level's depth in the ground state, and the screening part is positive where the hole is screened less well than in the reference. Satellites, vibrations and surfaces are left out.", "The level's depth is from the crystal's own cell, and the screening part from two runs of the supercell with the same settings, with the hole and without. There the hole's atom is a species of its own, and the others may have softer PAW files.", "The reference was calculated at its measured structure.", "The remaining notes are on the crystal's structure and ground state.", "The ground state's two gaps alone don't show whether spin–orbit coupling has inverted the bands.", "Without a U, r²SCAN can turn an insulating oxide or halide with moments into a metal.", "The magnetic orders were compared without spin–orbit coupling, which is strong on Ir, and can change which is lowest.", "r²SCAN can give a metal moments that are too large, or that the real one lacks, and can choose the wrong order."], "caution": "Some of these results are doubtful; see the notes after them.", "structure": {"cell": {"a": 9.328, "c": 11.144}, "sites": [["Ca", "6a", 0, 0, 0.25], ["Ca", "18e", 0.3615, 0, 0.25], ["Ir", "6b", 0, 0, 0], ["O", "36f", 0.0321, 0.1918, 0.3959]], "relaxed_in": "r²SCAN", "starting_structure": "a measured one from the Crystallography Open Database"}, "values": {"binding_energy_from_the_fermi_level_eV": 344.98, "binding_energy_shift_eV": -1.22, "initial_state_part_eV": -2.93, "screening_part_eV": 1.7, "binding_energy_from_the_fermi_level_by_site_eV": {"Ca1": 344.19, "Ca2": 345.24}, "binding_energy_shift_by_site_eV": {"Ca1": -2.01, "Ca2": -0.96}, "initial_state_part_by_site_eV": {"Ca1": -3.56, "Ca2": -2.71}, "screening_part_by_site_eV": {"Ca1": 1.55, "Ca2": 1.75}, "counted_from": "the Fermi level", "reference_counted_from": "the Fermi level"}, "ground_state": {"method": "r²SCAN", "program": "our DFT code", "energy_above_hull_meV_per_atom": 30, "magnetic_order": "ferromagnetic", "kind_of_order_is_decided_in_this_method": false}, "notes_on_the_results": {"notes": ["The spins were started in the crystal's ferromagnetic order. The reference, calcium, is calculated with no moments allowed, so any shift includes what the moments themselves do.", "A magnetic oxide or halide that has no gap here may be a false metal, whose orbitals can rearrange throughout the supercell once the hole lowers the symmetry, and so make the hole too cheap. A cell of 22 atoms gives the same cost within 0.1 eV, which shows no sign of such a rearrangement. It doesn't tell whether the real crystal has a gap.", "The remaining notes are on the crystal's structure and ground state.", "The magnetic order is undecided, since the lowest states are too close to rank with confidence.", "A distortion to a lower symmetry strains the crystal by up to 1.0% and shifts atoms by up to 0.03 Å, which is averaged out in the structure that is given."]}, "run_times": {"this_property": ["VASP, r²SCAN ground state with its core levels, 2 runs: 11 s (1 atom, 17×17×17 k-mesh) and 21 min (22 atoms, 320 k-points, spin-polarised) on 16 vCPUs.", "VASP, r²SCAN ΔSCF core-level binding energy from a ground state and a core-hole run, 5 runs: from 8.7 min (22 atoms, 96 k-points, spin-polarised) to 33 min (44 atoms, 48 k-points, spin-polarised) on 16 vCPUs, summing to 92 min.", "Together these used 30 vCPU-hours.", "Its runs, timed or not, include those on its reference."]}}